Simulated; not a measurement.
{"material": "amorphous Al₂O₃", "defect": "interstitial Na", "method": "These results are calculated by density functional theory, in the hybrid HSE06 unless a key names another functional. The film is modelled by 6 periodic cells, with no surface, which were chosen from 8 for a low energy and a wide gap. First the learned potential PET-MAD-S 1.6 quenched them from the melt at about 60 K/ps, with springs to keep hot anions from pairing. r²SCAN then aged each by keeping whichever of over 100 local disturbances lowered it, and r²SCAN+rVV10 relaxed it to zero stress. Plain r²SCAN then relaxed its atoms once more. Each site is a random hollow of a cell. The film only relaxes about the defect, and isn't melted or annealed with it, so an impurity that was there during growth may be bonded otherwise. The search can move the defect by a bond or more, and to another place at each charge. Our plane-wave PAW DFT code relaxed each charge at fixed volume and spin, first in r²SCAN (500 eV) from distorted starts and from the neighbouring charges' structures, and then in HSE06 (450 eV) from the best of those, at the k-point (¼, ¼, ¼), with Γ too for the band edges. Spin–orbit coupling and zero-point motion are left out. Charged cells have Kumagai and Oba's correction, and vertical levels that of Gake et al., both in our own code, with the film's dielectric constants from perturbation theory in r²SCAN, at Γ in one to three of its cells.", "known_error": "In our tests, mostly on vacancies, H and main-group guests in oxides and nitrides, a site's thermodynamic level in HSE06 moved by 0.05 eV in VASP at the same structures (root mean square), by 0.2 in a cell four times as large, and by 0.2 with 60% more starts, which moved a mean of six sites by 0.1. Most hardly moved, and a few by 1 eV or more. Those starts moved HSE06's vertical levels by 0.4 eV, and formation energies in both HSE06 and r²SCAN by 0.2, apart from two sites in Si₃N₄. Where we compared them, HSE06's gaps of such cells lay from about 1.5 eV under measured ones (SiO₂ and AlN) to about 1 over (Nb₂O₅), so whether a level near an edge is in a real film's gap isn't settled.", "check_against_measurements": "In HSE06, eleven vertical levels in amorphous oxides were 0.9 eV from measured absorption, photoemission and detrapping energies (root mean square), which misses our bar of 0.6, though an absorption also has the attraction that these leave out. The error in a change was 1.2 eV, against 2.1 for predicting none. HSE06's thermodynamic levels in two silicate glasses failed against redox potentials in melts: under 80% of pairs were in order, and changes were worse than predicting none. A melt compensates each charge and these cells don't, and the errors follow the defect's charge, by about 1 eV for each unit.", "definitions": "A level is the Fermi level at which two relaxed charges are equal in energy, whatever barrier lies between them. A vertical level keeps the atoms of its first charge, and has no attraction between electron and hole. Each method's edges are its own highest filled and lowest empty levels of the same cell with nothing added. They can be tail states, and they and the film's own traps can lie on the miscoordinated atoms that a fast quench leaves. U is the level at which a charge gains an electron less that at which it loses one. It is given only at sites where every carrier is on or beside the defect, and the spin on the Na changes in both steps with no bond between anions made or broken, so its mean needn't be the difference of the mean levels. A carrier counts as spread if under about half of it lies in a sphere of 15 atoms' volume. So small a cell can't hold a shallow, hydrogen-like state. A state with no unpaired electron is spin-restricted. Each method has its own state of each charge, which is the lowest that it found, except that one with a spread carrier has to be 0.7 eV lower to count, and one with a carrier trapped elsewhere 0.5 eV. Charges that weren't tried can be lower, as the film itself can trap further carriers. A bond is any contact within 0.45 Å of the covalent radii's sum that no third atom bridges at over 80°. Formation energies have the Fermi level at the method's own valence edge, and exchange atoms with bcc Na. They leave out what the glass itself gained, where undoing the defect shows a gain. If the Na held all the change, its formal valence would be the charge. An atom's spin or share is that in its Voronoi cell.", "charges_tried": ["+1", "0"], "site": "2 of 6", "place_angstrom": [1.67, 0.68, 7.62], "the_host_cells_atoms_by_number_of_bonds_in_r2scan": {"Al": {"4": 15, "5": 23, "6": 6}, "O": {"3": 53, "4": 13}}, "structure_before_relaxing_made_from_the_r2scan_host": {"lattice_angstrom": [[10.613, 0.201, -0.081], [0.205, 10.437, 0.081], [-0.082, 0.079, 10.507]], "positions_angstrom": {"Al1": [0.09, 1.56, 0.84], "Al2": [10.36, 4.73, 2.03], "Al3": [6.08, 9.12, 5.41], "Al4": [9.08, 7.19, 0.72], "Al5": [10.92, 10.19, 6.19], "Al6": [1.1, 4.56, 4.69], "Al7": [6.62, 8.23, 0.24], "Al8": [9.06, 8.56, 5.36], "Al9": [1.17, 6.33, 0.69], "Al10": [4.14, 3.89, 6.07], "Al11": [7.08, 5.2, 1.77], "Al12": [8.58, 2.74, 2.85], "Al13": [2.58, 0.48, 10.49], "Al14": [9.51, 4.34, 10.03], "Al15": [2.22, 7.5, 3.26], "Al16": [2.23, 0.08, 2.8], "Al17": [2.49, 2.92, 2.47], "Al18": [5.13, 1.25, 6.06], "Al19": [7.21, 7.86, 8.08], "Al20": [0.53, 5.56, 7.91], "Al21": [8.42, 10.6, 7.16], "Al22": [1.73, 3.21, 9.79], "Al23": [7.7, 0.56, 4.2], "Al24": [4.94, 3.39, 0.65], "Al25": [4.23, 6.46, 1.15], "Al26": [4.42, 6.78, 4.52], "Al27": [8.57, 10.39, 1.24], "Al28": [3.4, 0.84, 7.99], "Al29": [3.11, 9.39, 5.75], "Al30": [7.22, 7.48, 3.51], "Al31": [3.38, 5.25, 9.05], "Al32": [4.31, 8.61, 8.99], "Al33": [5.32, 0.55, 1.58], "Al34": [9.28, 2.84, 5.79], "Al35": [1.35, 7.0, 5.89], "Al36": [0.6, 8.96, 0.97], "Al37": [8.89, 1.88, 8.99], "Al38": [0.77, 8.59, 8.83], "Al39": [8.07, 4.79, 7.88], "Al40": [5.87, 0.5, 9.29], "Al41": [1.98, 2.05, 5.36], "Al42": [5.67, 2.74, 3.42], "Al43": [5.21, 6.2, 7.2], "Al44": [8.29, 5.3, 4.63], "O45": [8.32, 8.74, 7.01], "O46": [2.55, 9.13, 3.89], "O47": [5.61, 7.96, 4.1], "O48": [4.9, 7.86, 0.37], "O49": [7.68, 9.16, 4.2], "O50": [2.32, 1.61, 3.64], "O51": [1.3, 4.11, 2.92], "O52": [4.42, 4.56, 7.69], "O53": [2.65, 3.84, 5.13], "O54": [8.09, 3.51, 9.12], "O55": [4.93, 5.49, 5.53], "O56": [3.56, 0.18, 1.6], "O57": [6.92, 5.65, 3.52], "O58": [7.93, 7.68, 9.81], "O59": [6.89, 6.04, 7.9], "O60": [4.64, 10.19, 5.4], "O61": [0.76, 0.08, 1.77], "O62": [8.58, 7.0, 4.72], "O63": [9.1, 1.82, 7.19], "O64": [3.36, 1.94, 6.51], "O65": [9.35, 4.43, 3.54], "O66": [6.83, 9.94, 0.89], "O67": [7.57, 0.63, 8.7], "O68": [8.4, 4.39, 6.17], "O69": [5.33, 2.82, 5.15], "O70": [6.1, 9.01, 8.99], "O71": [10.71, 7.76, 10.08], "O72": [4.14, 6.87, 8.51], "O73": [3.13, 7.54, 5.64], "O74": [3.75, 6.57, 2.88], "O75": [10.49, 2.8, 9.6], "O76": [10.85, 8.54, 5.49], "O77": [1.85, 2.16, 0.93], "O78": [9.48, 8.92, 1.32], "O79": [8.15, 2.31, 4.53], "O80": [1.4, 6.33, 4.22], "O81": [1.78, 4.55, 8.55], "O82": [2.77, 6.14, 10.64], "O83": [0.5, 5.4, 6.19], "O84": [0.35, 2.83, 5.37], "O85": [1.73, 7.82, 1.67], "O86": [5.88, 7.9, 6.69], "O87": [1.59, 0.27, 5.76], "O88": [7.36, 7.29, 1.71], "O89": [10.36, 6.49, 1.81], "O90": [0.6, 4.6, 0.35], "O91": [8.48, 0.91, 2.59], "O92": [5.16, 1.19, 7.84], "O93": [9.6, 5.42, 8.55], "O94": [9.32, 0.88, 0.03], "O95": [9.36, 10.47, 5.44], "O96": [4.26, 3.12, 2.33], "O97": [1.21, 7.22, 7.77], "O98": [6.96, 3.41, 2.33], "O99": [9.81, 3.02, 1.61], "O100": [6.74, 0.37, 5.86], "O101": [2.28, 1.61, 9.1], "O102": [5.49, 5.13, 0.93], "O103": [5.94, 1.0, 3.18], "O104": [5.6, 1.76, 0.26], "O105": [8.56, 5.19, 0.74], "O106": [3.3, 9.5, 7.62], "O107": [3.5, 3.78, 10.14], "O108": [4.25, 10.33, 9.73], "O109": [1.6, 9.6, 10.1], "O110": [10.49, 9.99, 7.86], "Na111": [1.67, 0.68, 7.62]}}, "gap_in_hse06_ev": 5.55, "gap_in_r2scan_ev": 4.45, "levels": [{"charges": "+1/0", "above_valence_edge_in_hse06_ev": 5.43, "below_conduction_edge_in_hse06_ev": 0.13, "above_valence_edge_in_r2scan_ev": 4.53, "notes_on_hse06": ["Here a carrier lies mainly on the film's atoms beyond the defect's first neighbours at charge 0, in a trap that the film has anyway or that the defect made."]}], "states_in_hse06": [{"charge": "+1", "unpaired_electrons": 0, "lowest_of_the_charges_tried_at_fermi_levels": "below 5.43 eV", "formation_energy_in_r2scan_ev": -3.29, "correction_included_in_hse06_ev": 0.34, "bonds_of_the_added_Na": "O at 2.15, O at 2.26, O at 2.27, O at 2.38, O at 2.57, O at 2.60 Å", "unpaired_electrons_tried_in_either_method": [0], "starts": {"HSE06": 1, "r²SCAN": 7}, "largest_force_ev_per_angstrom": 0.017, "relaxed_positions_of_atoms_that_moved_over_0.15_angstrom": {"Al5": [10.91, 10.09, 6.08], "Al37": [8.74, 1.91, 9.03], "O110": [10.62, 10.03, 7.79], "Na111": [0.65, 1.61, 7.77]}}, {"charge": "0", "unpaired_electrons": 1, "carriers": "some trapped elsewhere in the film", "lowest_of_the_charges_tried_at_fermi_levels": "above 5.43 eV", "formation_energy_in_r2scan_ev": 1.23, "bonds_of_the_added_Na": "O at 2.16, O at 2.23, O at 2.33, O at 2.33, O at 2.38, O at 2.74 Å", "atoms_with_most_spin": [{"atom": "Al29", "spin": 0.24, "from_the_added_atom_angstrom": 3.9, "bonds": "O at 1.81, O at 1.88, O at 1.89, O at 2.01, O at 2.04 Å"}, {"atom": "Al5", "spin": 0.21, "from_the_added_atom_angstrom": 2.8, "bonds": "O at 1.74, O at 1.77, O at 1.81, O at 1.82 Å"}, {"atom": "Al35", "spin": 0.1, "from_the_added_atom_angstrom": 5.2, "bonds": "O at 1.78, O at 1.84, O at 1.86, O at 1.91, O at 1.92 Å"}], "other_minima": [{"uncorrected_energy_over_this_in_hse06_ev": 0.32, "unpaired_electrons": 1, "carriers": "some spread over the cell"}], "unpaired_electrons_tried_in_either_method": [1], "starts": {"HSE06": 2, "r²SCAN": 13}, "largest_force_ev_per_angstrom": 0.006, "relaxed_positions_of_atoms_that_moved_over_0.15_angstrom": {"Al5": [11.04, 9.9, 6.03], "Al8": [8.93, 8.48, 5.37], "Al29": [3.03, 9.33, 5.88], "Al37": [8.74, 1.92, 9.03], "O62": [8.38, 6.93, 4.78], "O76": [10.65, 8.32, 5.33], "O87": [1.51, 0.41, 5.83], "Na111": [0.65, 1.46, 7.79]}}]}